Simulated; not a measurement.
{"formula": "Ba3CaBi2O9", "space_group": "P-3m1", "property": "infrared spectrum", "method": {"name": "r²SCAN, from the harmonic vibrations at Γ and the Born charges", "program": "dft", "known_error": "In our tests of r²SCAN on 200 measured infrared and Raman lines of 41 crystals, half of the frequencies were within 1.6% and nine in ten within 7%, soft ones worst, but no intensity was compared with a measurement."}, "notes": ["By symmetry, the optical modes are 4A1g + 5Eg, seen in Raman spectra alone; 7A2u + 9Eu, seen in infrared spectra alone; and 2A1u + A2g, seen in neither.", "Only a few kinds of bond are examined in naming a mode's motion, so it may also stretch others.", "The lines are at their harmonic, transverse frequencies, and a negative one is imaginary. Stability away from Γ wasn't calculated. Intensities are areas, averaged over directions and for a mole of the formula as it's written. A relative one has the largest as 100, and is null where symmetry forbids the line. Brackets give the direction of the field that is absorbed. Only the main shares of the kinetic energy are given.", "The values leave out spin–orbit coupling."], "caution": "Some of these results are doubtful; see the notes after them.", "values": {"infrared_active_lines": 16, "strongest_line_cm-1": null, "as_calculated_for_the_unstable_structure": {"strongest_line_cm-1": 192, "its_intensity_km_per_mol": 2589, "total_intensity_km_per_mol": 11797, "highest_polar_longitudinal_frequency_cm-1": 698, "lines": [{"frequency_cm-1": -82, "symmetry": "A1u", "relative_intensity": null, "raman_active": false, "kinetic_energy": "O 100%"}, {"frequency_cm-1": -67, "symmetry": "Eu (⊥ c)", "relative_intensity": 0, "raman_active": false, "kinetic_energy": "O 99%"}, {"frequency_cm-1": 42, "symmetry": "A2g", "relative_intensity": null, "raman_active": false, "kinetic_energy": "O 100%"}, {"frequency_cm-1": 68, "symmetry": "Eu (⊥ c)", "relative_intensity": 37, "raman_active": false, "kinetic_energy": "Ba 71%, O 18%"}, {"frequency_cm-1": 73, "symmetry": "Eg", "relative_intensity": null, "raman_active": true, "kinetic_energy": "Ba 90%"}, {"frequency_cm-1": 78, "symmetry": "A1g", "relative_intensity": null, "raman_active": true, "kinetic_energy": "Ba 94%"}, {"frequency_cm-1": 79, "symmetry": "A2u (∥ c)", "relative_intensity": 0, "raman_active": false, "kinetic_energy": "Ba 94%"}, {"frequency_cm-1": 82, "symmetry": "A2u (∥ c)", "relative_intensity": 22, "raman_active": false, "kinetic_energy": "Ba 58%, O 22%, Bi 19%"}, {"frequency_cm-1": 83, "symmetry": "Eg", "relative_intensity": null, "raman_active": true, "kinetic_energy": "O 69%, Bi 25%"}, {"frequency_cm-1": 91, "symmetry": "Eu (⊥ c)", "relative_intensity": 23, "raman_active": false, "kinetic_energy": "Ba 80%"}, {"frequency_cm-1": 152, "symmetry": "Eu (⊥ c)", "relative_intensity": 20, "raman_active": false, "kinetic_energy": "O 90%"}, {"frequency_cm-1": 173, "symmetry": "A1u", "relative_intensity": null, "raman_active": false, "kinetic_energy": "O 100%"}, {"frequency_cm-1": 176, "symmetry": "A1g", "relative_intensity": null, "raman_active": true, "kinetic_energy": "Bi 86%"}, {"frequency_cm-1": 192, "symmetry": "Eu (⊥ c)", "relative_intensity": 100, "raman_active": false, "kinetic_energy": "O 72%, Bi 24%"}, {"frequency_cm-1": 205, "symmetry": "Eg", "relative_intensity": null, "raman_active": true, "kinetic_energy": "Bi 61%, O 38%"}, {"frequency_cm-1": 216, "symmetry": "A2u (∥ c)", "relative_intensity": 48, "raman_active": false, "kinetic_energy": "O 68%, Bi 21%"}, {"frequency_cm-1": 270, "symmetry": "Eu (⊥ c)", "relative_intensity": 0, "raman_active": false, "kinetic_energy": "Ca 72%, O 21%"}, {"frequency_cm-1": 274, "symmetry": "A2u (∥ c)", "relative_intensity": 0, "raman_active": false, "kinetic_energy": "Ca 59%, O 31%"}, {"frequency_cm-1": 285, "symmetry": "Eg", "relative_intensity": null, "raman_active": true, "kinetic_energy": "O 92%"}, {"frequency_cm-1": 290, "symmetry": "Eu (⊥ c)", "relative_intensity": 5, "raman_active": false, "kinetic_energy": "O 78%, Ca 19%"}, {"frequency_cm-1": 311, "symmetry": "A2u (∥ c)", "relative_intensity": 11, "raman_active": false, "kinetic_energy": "O 71%, Ca 26%"}, {"frequency_cm-1": 340, "symmetry": "A1g", "relative_intensity": null, "raman_active": true, "kinetic_energy": "O 92%"}, {"frequency_cm-1": 454, "symmetry": "Eu (⊥ c)", "relative_intensity": 31, "raman_active": false, "kinetic_energy": "O 100%", "motion": "stretches Bi–O"}, {"frequency_cm-1": 573, "symmetry": "A2u (∥ c)", "relative_intensity": 49, "raman_active": false, "kinetic_energy": "O 96%", "motion": "stretches Bi–O"}, {"frequency_cm-1": 604, "symmetry": "Eg", "relative_intensity": null, "raman_active": true, "kinetic_energy": "O 97%", "motion": "stretches Bi–O"}, {"frequency_cm-1": 615, "symmetry": "Eu (⊥ c)", "relative_intensity": 96, "raman_active": false, "kinetic_energy": "O 94%", "motion": "stretches Bi–O"}, {"frequency_cm-1": 675, "symmetry": "A2u (∥ c)", "relative_intensity": 13, "raman_active": false, "kinetic_energy": "O 97%", "motion": "stretches Bi–O"}, {"frequency_cm-1": 708, "symmetry": "A1g", "relative_intensity": null, "raman_active": true, "kinetic_energy": "O 97%", "motion": "stretches Bi–O"}]}}, "structure": {"cell": {"a": 6.065, "c": 7.454}, "sites": [["Ba", "1a", 0, 0, 0], ["Ba", "2d", "1/3", "2/3", 0.3392], ["Ca", "1b", 0, 0, 0.5], ["Bi", "2d", "1/3", "2/3", 0.8301], ["O", "3e", 0.5, 0, 0], ["O", "6i", 0.1716, 0.8284, 0.6794]], "relaxed_in": "r²SCAN", "starting_structure": "a calculated one from the Alexandria database"}, "ground_state": {"method": "r²SCAN", "program": "dft", "energy_above_hull_meV_per_atom": 7, "magnetic_order": "none"}, "notes_on_the_results": {"notes": ["The second strongest line, at 615 cm⁻¹, is 96% as strong as the strongest, so a small error could make them change places. No line or strength counts as a value, since the structure is unstable.", "The Born charges, as means over directions and each element's atoms, are 2.70 for Ba, 2.97 for Ca, 4.91 for Bi and −2.32 for O. A line's dipole needn't follow from the mean Born charges, since their principal values run from −4.26 to −1.49 for O.", "An imaginary frequency means that in r²SCAN the crystal would distort along that vibration. Moving the atoms along the vibration at 82i cm⁻¹ would lower the space group to P321.", "The remaining notes are on the crystal's structure and ground state.", "The crystal lies 7 meV per atom above another structure of this formula, one from the Materials Project in space group Immm.", "At its size, the gap in r²SCAN is typically 20 to 40% too narrow, by our tests, and can be under half the real one."]}, "run_times": {"this_property": ["r²SCAN DFPT Γ-point phonons, permittivity and Born charges with their ground state (15 atoms, 144 k-points, further k-points of its own for the field's response): 2.3 min on 16 vCPUs (Intel Xeon)."]}}